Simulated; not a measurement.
{"reaction": "[Ni(H₂O)₆]²⁺ + C₆H₅O₃⁻ ⇌ [Ni(C₆H₅O₃)(H₂O)₄]⁺ + 2 H₂O", "what": "Binding of C₆H₅O₃⁻, to give Ni(II) with 1 × maltolate, at a net charge of +1", "ligand": {"name": "maltolate", "as_a_neutral_molecule": "C₆H₆O₃", "SMILES_without_its_movable_protons,_and_with_its_donors_numbered": "Cc1occc(=[O:1])c1[O-:2]"}, "about": "An equilibrium in water at 25 °C and infinite dilution, of the sort that decides what wet etches, cleans and polishes dissolve and keep in solution. A complex here has one central atom, and is given in its lowest form found, with whatever number of bound waters that has. Ions and ligands are crossed to fill series, so many of these species would really precipitate, polymerise or react further, or form too slowly to be seen, and none of that is considered.", "series": ["Binding of C₆H₅O₃⁻, to give M(II) with 1 × maltolate, at a net charge of +1", "Binding of L, with a charge of −1, to give Ni(II) with 1 × L, at a net charge of +1", "Binding of C₆H₅O₃⁻, to give Ni(II) with n × maltolate, at a net charge of +2 − n"], "method": {"solvent": "There are two models of the water, both inside a continuum. The fuller one gives each solute 12 explicit outer waters, beyond any that are bound to its centre. The other has no outer waters. The continuum has no hydrogen bonds, and hydrates small or highly charged ions too weakly, so without outer waters a reaction that neutralises charge is often too favourable by many powers of ten.", "structures": "The learned potential OrbMol-v2, with a cheap continuum and corrections from DFT, searched the number of bound waters, the donors, the protons' places, the shape and the conformation. The lowest forms were then relaxed in B3LYP-D4 by PySCF, in C-PCM water with SMD's radii, with def2-SVP on H to F, def2-TZVP on heavier atoms (less the main groups' f functions), and diffuse functions on N, chalcogens and halogens. They were ranked by their free energy in ωB97M-V, the main method, less 8 kJ/mol for each bound water, which is our estimate of its gain from outer waters. The lowest was given outer waters, as were any close second and any likely form with one or two more bound waters, which may last only among outer ones. The lowest of those was then taken, by that method and the potential's vibrations, or by DFT's own where those were in doubt. It's used in every method. The model with no outer waters uses the form from which that cluster was begun, which needn't be its own lowest. Except under its clusters, a species is described below as it is with no outer waters.", "outer_waters": "The learned potential searched about 250 arrangements of the outer waters on that form, and B3LYP-D4 relaxed the whole of the likeliest cluster in which the solute keeps its protons and ligands. Its vibrations are from one-sided differences of DFT's forces, less the potential's estimate of their anharmonic error. A solute X has the chemical potential of X(H₂O)₁₂, less that of (H₂O)₁₂ at a twelfth of the liquid's concentration. One minimum so stands for the liquid's many arrangements. Bound waters may come off as it relaxes, which leaves more than 12 outer ones, and those further ones are subtracted at water's own chemical potential. The solute's conformation isn't searched again among the waters, so it may keep an inner hydrogen bond that they would really open. A free ligand, or an ion with only water's ligands, usually has the mean of two or three independent searches. Any CCSD(T) value with outer waters is ωB97M-V's, plus what CCSD(T) changes in the reaction without them, in which each proton is for this counted as H₃O⁺ less H₂O. There is none if a species has another form among the waters.", "free_energies": "All methods share the terms for nuclear motion: a rigid rotor with B3LYP-D4's unscaled harmonic vibrations, from differences of its forces, with Grimme's free-rotor entropy for modes under about 100 cm⁻¹. Small imaginary wavenumbers, which waters' nearly free turns often give, count as real. The terms include the spin's multiplicity and the symmetry number, which for a complex and its clusters is that of its donors on the nearest ideal polyhedron, halved if it's chiral and its ligand isn't. A linear complex has the whole molecule's, if that is larger. Other forms, conformers and orbital degeneracy aren't counted. Solutes are at 1 mol/L, and water is the pure liquid.", "energies": "Final energies are single points by PySCF, in the def2-TZVPD basis with density fitting, in SMD's continuum of water at 25 °C, with SMD18's radii for Br and I and at least 2 Å for each metal. Elements past Kr have def2's scalar-relativistic core potentials, and there is no other relativity, no spin–orbit coupling and no counterpoise correction. The second continuum is C-PCM, with 1.2 times the van der Waals radii (1.32 Å for H, and at least 2.4 Å for metals) and no surface tensions. The values in a vacuum are on the same structures. There most ions with two or more negative charges don't bind their last electrons, which only the basis holds in. Open shells are unrestricted. Several fillings of the centre's open shell were tried where its levels lie close. ", "water": "With outer waters, a water molecule's chemical potential is the step from (H₂O)₁₂ to (H₂O)₁₃, by the means of about 16 searches of each. Without them, it's that of one molecule in the continuum, at 55.34 mol/L.", "properties": "Charges, spins and Wiberg's bond orders are of ωB97M-V's orbitals in SMD, in intrinsic atomic orbitals that are built on the free atoms' Hartree–Fock orbitals. The frontier levels are that calculation's too, where the lowest empty one is often a diffuse state, and the dipole is about the centre of mass.", "tests": "Of 464 species that were searched again with twice the starts, 13 came out over 14 kJ/mol lower with outer waters, which is 2.5 powers of ten in a constant, and 13 as much higher. The largest fall was 25 kJ/mol. Of 925 searches of outer waters on ions that had several, 1 ended over 25 kJ/mol above their middle one, or the lower of two. Such a stray is left out, but wouldn't be noticed in a complex with a ligand, which nearly always has only one. In 189 reactions with no outer waters, ωB97M-V/def2-QZVPPD was 2.9 kJ/mol from the main method on average (4.2% of their free energies' mean size). In 189 reactions with no outer waters, ωB97M-V by Psi4 was 0.9 kJ/mol from the main method on average (1.3% of their free energies' mean size).", "runs": "The runs below include those on rival forms, whose warnings needn't apply to the forms that are used."}, "results": [{"model": "with 12 outer waters", "equation": "[Ni(H₂O)₆]²⁺ + C₆H₅O₃⁻ ⇌ [Ni(C₆H₅O₃)(H₂O)₄]⁺ + 2 H₂O", "known_error": "Against 553 binding constants that were measured, or follow from measured constants, ωB97M-V's values with 12 outer waters were 2.5 powers of ten off on average (50% of their mean size), with a mean error of +1.8. The other methods' average misses were: PBE0-D3(BJ) 3.3, r²SCAN-D4 2.9, CCSD(T) 2.5 (on 131). Between like-charged cases that differ only in the ion or the ligand, the 2741 changes were off by 67% of their measured mean size, and 92% of the 1754 of a power of ten or more had the right sign. Within one oxidation state, the 2708 changes were off by 67% of their measured mean size, and 92% of the 1736 of a power of ten or more had the right sign. The check of ωB97M-V, whose marks were 2 powers of ten, 50% and 85%, was missed. For the 172 with a ligand that we class, like this one, as binding by two donors, the mean error was +2.3, with a standard deviation of 1.8. For the 137 with this case's charges, the mean error was +1.3, with a standard deviation of 2.0. For the 43 with this ion, the mean error was +3.4, with a standard deviation of 2.5. Too few have this ligand to give an error for those.", "scatter": "Independent searches of one solute's outer waters scatter by about 6 kJ/mol, which here is a standard deviation of about 1.3 in the value.", "log₁₀ K of binding": {"ωB97M-V": 9.6, "PBE0-D3(BJ)": 10.4, "r²SCAN-D4": 9.9}, "agreement": "The 3 methods agree in sign, and span 0.8, or 8% of ωB97M-V's value. They share the structures and the model of the water, whose errors aren't in that spread."}, {"model": "with no outer waters", "equation": "[Ni(H₂O)₆]²⁺ + C₆H₅O₃⁻ ⇌ [Ni(C₆H₅O₃)(H₂O)₄]⁺ + 2 H₂O", "known_error": "Against 553 binding constants that were measured, or follow from measured constants, ωB97M-V's values with no outer waters were 9.3 powers of ten off on average (185% of their mean size), with a mean error of +9.3. The other methods' average misses were: PBE0-D3(BJ) 10.0, r²SCAN-D4 10.1, LC-ωPBE-D3(BJ) 10.4, CCSD(T) 9.1 (on 188). Between like-charged cases that differ only in the ion or the ligand, the 2741 changes were off by 121% of their measured mean size, and 93% of the 1754 of a power of ten or more had the right sign. Within one oxidation state, the 2708 changes were off by 120% of their measured mean size, and 93% of the 1736 of a power of ten or more had the right sign. The check of ωB97M-V, whose marks were 2 powers of ten, 50% and 85%, was missed. For the 172 with a ligand that we class, like this one, as binding by two donors, the mean error was +9.8, with a standard deviation of 4.6. For the 137 with this case's charges, the mean error was +7.7, with a standard deviation of 4.2. For the 43 with this ion, the mean error was +9.3, with a standard deviation of 5.4. Too few have this ligand to give an error for those.", "log₁₀ K of binding": {"ωB97M-V": 16.0, "PBE0-D3(BJ)": 15.9, "r²SCAN-D4": 16.2, "LC-ωPBE-D3(BJ)": 16.8}, "agreement": "The 4 methods agree in sign, and span 0.9, or 6% of ωB97M-V's value. They share the structures and the model of the water, whose errors aren't in that spread.", "in_another_continuum": {"ωB97M-V in C-PCM": 21.5}}], "free_energy's_parts_kJ_per_mol": {"ωB97M-V energy in a vacuum": -941.1, "ωB97M-V SMD solvation": 863.6, "B3LYP-D4 nuclear motion, with spin and symmetry": -13.6, "total with no outer waters": -91.1, "ωB97M-V change to the model with outer waters": 36.2, "total with 12 outer waters": -54.9}, "species": [{"species": "[Ni(H₂O)₆]²⁺", "spin": "triplet", "spins_tried": ["triplet"], "ωB97M-V_⟨S²⟩": 2.003, "coordination_number": 6, "shape": "octahedral", "bonds_to_the_centre": [{"donor": "H₂O", "B3LYP-D4_lengths_Å": [2.083, 2.084, 2.085, 2.086, 2.086, 2.088], "ωB97M-V_bond_orders": [0.17, 0.17, 0.17, 0.17, 0.17, 0.16]}], "ωB97M-V_charges_e": {"Ni": 1.42, "H₂O, on average": 0.1}, "ωB97M-V_spin_on_the_centre": 1.78, "most_positive_proton": {"on": "O", "ωB97M-V_charge_e": 0.436, "B3LYP-D4_bond_length_Å": 0.972}, "ωB97M-V_levels_eV": {"highest filled": -11.33, "lowest empty": 0.349}, "ωB97M-V_dipole_D": 3.65, "ωB97M-V_SMD_solvation_energy_kJ_per_mol": -916.6, "B3LYP-D4_zero_point_energy_kJ_per_mol": 390.5, "B3LYP-D4_symmetric_stretch_of_the_bonds_to_the_centre_cm⁻¹": 361, "symmetry_number": 24, "searched": {"relaxations by the learned potential": 264, "constitutions ranked by DFT": 7, "forms that DFT began to relax": 5}, "its_clusters_with_outer_waters": [{"hydrogen_bonds_given_to_the_outer_waters": 12, "hydrogen_bonds_taken_from_them": 6, "ωB97M-V_charge_on_them_e": 0.51, "B3LYP-D4_bonds_to_the_centre_Å": {"H₂O": [2.1, 2.103, 2.104, 2.112, 2.113, 2.114]}, "ωB97M-V_chemical_potential_less_that_with_no_outer_waters_kJ_per_mol": -19.2}, {"hydrogen_bonds_given_to_the_outer_waters": 12, "hydrogen_bonds_taken_from_them": 5, "ωB97M-V_charge_on_them_e": 0.55, "B3LYP-D4_bonds_to_the_centre_Å": {"H₂O": [2.098, 2.099, 2.101, 2.102, 2.119, 2.124]}, "ωB97M-V_chemical_potential_less_that_with_no_outer_waters_kJ_per_mol": -19.9}, {"hydrogen_bonds_given_to_the_outer_waters": 12, "hydrogen_bonds_taken_from_them": 5, "ωB97M-V_charge_on_them_e": 0.56, "B3LYP-D4_bonds_to_the_centre_Å": {"H₂O": [2.079, 2.094, 2.108, 2.108, 2.121, 2.14]}, "ωB97M-V_chemical_potential_less_that_with_no_outer_waters_kJ_per_mol": -19.3}]}, {"species": "C₆H₅O₃⁻", "spin": "singlet", "ωB97M-V_most_negative_donor's_charge_e": -0.86, "ωB97M-V_levels_eV": {"highest filled": -7.377, "lowest empty": 1.09}, "ωB97M-V_dipole_D": 13.27, "ωB97M-V_SMD_solvation_energy_kJ_per_mol": -294.1, "B3LYP-D4_zero_point_energy_kJ_per_mol": 259.9, "symmetry_number": 1, "searched": {"relaxations by the learned potential": 132, "constitutions ranked by DFT": 1, "forms that DFT began to relax": 4}, "its_clusters_with_outer_waters": [{"hydrogen_bonds_given_to_the_outer_waters": 0, "hydrogen_bonds_taken_from_them": 5, "ωB97M-V_charge_on_them_e": -0.43, "ωB97M-V_chemical_potential_less_that_with_no_outer_waters_kJ_per_mol": -22.9}, {"hydrogen_bonds_given_to_the_outer_waters": 0, "hydrogen_bonds_taken_from_them": 5, "ωB97M-V_charge_on_them_e": -0.38, "ωB97M-V_chemical_potential_less_that_with_no_outer_waters_kJ_per_mol": -21.8}, {"hydrogen_bonds_given_to_the_outer_waters": 0, "hydrogen_bonds_taken_from_them": 5, "ωB97M-V_charge_on_them_e": -0.41, "ωB97M-V_chemical_potential_less_that_with_no_outer_waters_kJ_per_mol": -21.7}]}, {"species": "[Ni(C₆H₅O₃)(H₂O)₄]⁺", "spin": "triplet", "spins_tried": ["triplet"], "ωB97M-V_⟨S²⟩": 2.003, "coordination_number": 6, "shape": "octahedral", "opposite_each_other": ["H₂O and H₂O", "H₂O and carbonyl O of C₆H₅O₃", "H₂O and phenolic O of C₆H₅O₃"], "bonds_to_the_centre": [{"donor": "phenolic O of C₆H₅O₃", "B3LYP-D4_lengths_Å": [2.015], "ωB97M-V_bond_orders": [0.23]}, {"donor": "carbonyl O of C₆H₅O₃", "B3LYP-D4_lengths_Å": [2.047], "ωB97M-V_bond_orders": [0.19]}, {"donor": "H₂O", "B3LYP-D4_lengths_Å": [2.105, 2.107, 2.125, 2.125], "ωB97M-V_bond_orders": [0.15, 0.15, 0.15, 0.15]}], "ωB97M-V_charges_e": {"Ni": 1.39, "C₆H₅O₃": -0.73, "H₂O, on average": 0.09}, "ωB97M-V_spin_on_the_centre": 1.77, "most_positive_proton": {"on": "O", "ωB97M-V_charge_e": 0.434, "B3LYP-D4_bond_length_Å": 0.971}, "ωB97M-V_levels_eV": {"highest filled": -8.096, "lowest empty": 0.51}, "ωB97M-V_dipole_D": 6.33, "ωB97M-V_SMD_solvation_energy_kJ_per_mol": -285.5, "B3LYP-D4_zero_point_energy_kJ_per_mol": 525.7, "symmetry_number": 1, "searched": {"relaxations by the learned potential": 176, "constitutions ranked by DFT": 24, "forms that DFT began to relax": 9}, "other_forms": [{"form": "[Ni(C₆H₅O₃)(H₂O)₅]⁺", "spin": "triplet", "shape": "octahedral", "donors": {"carbonyl O of C₆H₅O₃": 1, "H₂O": 5}, "free_energy_above_it_with_no_outer_waters_kJ_per_mol": {"ωB97M-V": 35.2, "PBE0-D3(BJ)": 31.0, "r²SCAN-D4": 28.8, "LC-ωPBE-D3(BJ)": 38.1}}, {"form": "[Ni(C₆H₅O₃)(H₂O)₃]⁺", "spin": "triplet", "shape": "square pyramidal", "donors": {"carbonyl O of C₆H₅O₃": 1, "phenolic O of C₆H₅O₃": 1, "H₂O": 3}, "free_energy_above_it_with_no_outer_waters_kJ_per_mol": {"ωB97M-V": 20.5, "PBE0-D3(BJ)": 15.6, "r²SCAN-D4": 23.5, "LC-ωPBE-D3(BJ)": 14.6}}], "B3LYP-D4_harmonic_wavenumbers_cm⁻¹": "50i 38 63 66 68 82 114 124 129 135 140 146 148 168 175 203 219 226 274 298 312 330 339 362 432 453 464 470 484 514 538 545 550 558 572 579 591 614 729 763 838 860 932 958 1032 1067 1102 1216 1277 1305 1368 1403 1415 1424 1488 1529 1576 1578 1580 1588 1603 1629 3028 3095 3164 3221 3246 3749 3749 3752 3754 3822 3824 3826 3827", "B3LYP-D4_atoms_Å": "Ni 0.000 0.000 0.000; C -0.888 -4.167 2.587; C -1.436 -2.788 2.676; O -2.364 -2.637 3.658; C -2.967 -1.473 3.892; C -2.691 -0.358 3.160; C -1.729 -0.434 2.113; O -1.407 0.561 1.377; C -1.079 -1.716 1.874; O -0.188 -1.787 0.910; H -1.698 -4.899 2.429; H -0.176 -4.239 1.756; H -0.370 -4.443 3.522; H -3.683 -1.528 4.713; H -3.203 0.581 3.377; O 0.197 1.898 -0.895; O -1.529 -0.400 -1.421; O 1.556 0.612 1.311; O 1.379 -0.745 -1.405; H 0.240 2.628 -0.256; H -0.546 2.116 -1.481; H -1.404 -1.254 -1.867; H -2.400 -0.462 -0.996; H 2.433 0.600 0.894; H 1.628 -0.001 2.062; H 2.066 -0.109 -1.664; H 1.861 -1.525 -1.085", "its_clusters_with_outer_waters": [{"hydrogen_bonds_given_to_the_outer_waters": 8, "hydrogen_bonds_taken_from_them": 6, "ωB97M-V_charge_on_them_e": 0.17, "B3LYP-D4_bonds_to_the_centre_Å": {"phenolic O of C₆H₅O₃": [2.065], "carbonyl O of C₆H₅O₃": [2.074], "H₂O": [2.085, 2.103, 2.121, 2.143]}, "ωB97M-V_chemical_potential_less_that_with_no_outer_waters_kJ_per_mol": -23.4}], "the_first_cluster's_B3LYP-D4_atoms_Å": "Ni 0.000 0.000 0.000; C -1.221 -4.398 1.967; C -1.745 -3.031 2.233; O -2.795 -2.973 3.087; C -3.369 -1.817 3.422; C -2.938 -0.624 2.924; C -1.841 -0.606 2.016; O -1.374 0.461 1.484; C -1.237 -1.876 1.674; O -0.204 -1.871 0.849; H -1.728 -5.136 2.601; H -1.372 -4.671 0.909; H -0.137 -4.437 2.159; H -4.198 -1.947 4.118; H -3.432 0.303 3.219; O 0.177 1.962 -0.684; O -1.571 -0.421 -1.334; O 1.627 0.473 1.313; O 1.355 -0.690 -1.480; H 0.425 2.529 0.084; H -0.634 2.381 -1.064; H -1.455 -1.287 -1.798; H -2.490 -0.431 -0.946; H 2.450 0.545 0.776; H 1.789 -0.313 1.895; H 1.035 -0.521 -2.404; H 1.382 -1.672 -1.403; O -2.260 1.078 -3.495; H -1.933 0.526 -2.739; H -1.615 0.917 -4.202; O 2.014 -1.973 2.460; H 1.248 -2.142 1.865; H 2.811 -2.159 1.911; O -1.043 -2.639 -2.826; H -0.389 -3.114 -2.259; H -1.716 -3.287 -3.080; O 0.319 -0.520 -3.995; H 0.951 -0.780 -4.682; H -0.208 -1.329 -3.808; O 0.905 3.103 1.726; H 1.272 2.198 1.842; H 1.673 3.693 1.749; O -2.073 3.129 -1.727; H -1.995 4.035 -2.060; H -2.188 2.547 -2.517; O 3.707 0.169 -0.457; H 2.967 -0.083 -1.059; H 4.272 0.786 -0.946; O -4.123 -0.231 -0.513; H -4.498 -0.048 -1.405; H -3.998 0.657 -0.103; O -3.330 2.192 0.604; H -2.943 2.601 -0.200; H -2.586 1.684 1.000; O 0.841 -3.367 -1.025; H 0.405 -3.014 -0.202; H 1.344 -4.154 -0.771; O -4.907 0.348 -3.142; H -5.153 -0.439 -3.652; H -3.995 0.573 -3.440; O 4.293 -2.190 0.879; H 4.319 -2.913 0.235; H 4.185 -1.372 0.342"}], "run_times": ["a search by a learned potential (OrbMol-v2, with a cheap continuum), with single points by B3LYP-D4 in C-PCM water in PySCF, 3 runs (3 to 19 atoms): 18 to 121 s each on 8 vCPUs (AMD EPYC, Intel Xeon).", "relaxation of the likeliest forms by B3LYP-D4 in C-PCM water, in PySCF (19 atoms): 481 s on 8 vCPUs (AMD EPYC).", "a search by a learned potential (OrbMol-v2, with a cheap continuum), with single points and forces by B3LYP-D4 in C-PCM water in PySCF, 2 runs (19 to 30 atoms): 189 to 1,704 s each on 8 vCPUs (AMD EPYC, Intel Xeon).", "relaxation of the likeliest forms by B3LYP-D4 in C-PCM water, in PySCF, 2 runs (3 to 14 atoms): 17 to 146 s each on 4 vCPUs (AMD EPYC).", "vibrations by B3LYP-D4 in C-PCM water, in PySCF, 2 runs (3 to 14 atoms): 5 to 572 s each on 4 vCPUs (AMD EPYC).", "def2-TZVPD single points in PySCF, in four functionals in SMD water, and in ωB97M-V also in C-PCM and a vacuum, 8 runs (3 to 24 atoms): 11 to 1,788 s each on 4 vCPUs (AMD EPYC, Intel Xeon).", "vibrations by B3LYP-D4 in C-PCM water, in PySCF, 3 runs (19 to 27 atoms): 258 to 1,596 s each on 16 vCPUs (AMD EPYC, Intel Xeon).", "a search of outer waters by a learned potential (OrbMol-v2, with a cheap continuum), 7 runs (50 to 63 atoms): 633 to 1,250 s each on 32 vCPUs (AMD EPYC, Intel Xeon).", "relaxation with outer waters by B3LYP-D4 in C-PCM water, in PySCF, 6 runs (50 to 55 atoms): 469 to 1,663 s each on 16 vCPUs (AMD EPYC, Intel Xeon).", "vibrations with outer waters by B3LYP-D4 in C-PCM water, in PySCF, 20 runs (50 to 63 atoms): 1,047 to 5,027 s each on 32 vCPUs (AMD EPYC, Intel Xeon).", "def2-TZVPD single points in PySCF, in three functionals in SMD water, 6 runs (50 to 55 atoms): 1,235 to 1,604 s each on 16 vCPUs (AMD EPYC, Intel Xeon).", "relaxation of the likeliest forms by B3LYP-D4 in C-PCM water, in PySCF (30 atoms): 1,711 s on 16 vCPUs (Intel Xeon).", "def2-TZVPD single points in PySCF, in four functionals in SMD water, and in ωB97M-V also in C-PCM and a vacuum, 3 runs (27 to 30 atoms): 935 to 1,353 s each on 8 vCPUs (AMD EPYC, Intel Xeon).", "vibrations by B3LYP-D4 in C-PCM water, in PySCF (30 atoms): 774 s on 32 vCPUs (AMD EPYC).", "relaxation with outer waters by B3LYP-D4 in C-PCM water, in PySCF (63 atoms): 1,307 s on 32 vCPUs (AMD EPYC).", "def2-TZVPD single points in PySCF, in three functionals in SMD water (63 atoms): 1,873 s on 32 vCPUs (Intel Xeon)."]}